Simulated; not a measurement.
{"formula": "LiBiOS", "space_group": "Pca2_1", "property": "spin–orbit splittings at the band edges", "method": {"name": "r²SCAN with spin–orbit coupling", "program": "dft", "known_error": "In our tests on 11 semiconductors with no atom heavier than tellurium, r²SCAN's split-off energies were typically 5% under the measured ones (in Carrier and Wei, arXiv:cond-mat/0403409), while its gaps are usually too narrow, and its spin splittings have had only one test against measurement (Sakano et al., arXiv:1205.3005)."}, "notes": ["The bands, and so the gap, were made self-consistent with spin–orbit coupling, with no atom moved.", "Coordinates of k are in the reciprocal axes of the conventional cell.", "The remaining notes are on the crystal's structure and ground state.", "The ground state's two gaps alone don't show whether spin–orbit coupling has inverted the bands.", "Without spin–orbit coupling, the gap in r²SCAN+rVV10 of a compound of Pb, Bi or Po can be far wider than the real one, as it is in PbTe and Bi₂Te₃.", "With spin–orbit coupling a gap in r²SCAN+rVV10 is usually too narrow, unless the bands are inverted, so it needn't be nearer the real one than the gap without."], "caution": "Some of these results are doubtful; see the notes after them.", "values": {"r²SCAN_gap_without_the_coupling_eV": 1.18, "r²SCAN_gap_with_the_coupling_eV": 0.59, "valence_top_at": "near k = (0.46, 0.5, 0.46)", "conduction_bottom_at": "near k = (0.48, 0, 0.46)", "valence_spin_splitting_meV": 9, "conduction_spin_splitting_meV": 60}, "structure": {"cell": {"a": 5.662, "b": 9.32, "c": 5.615}, "sites": [["Li", "4a", 0.1592, 0.0306, 0], ["Bi", "4a", 0.0105, 0.3025, 0.3362], ["O", "4a", 0.0535, 0.0855, 0.3229], ["S", "4a", 0.0084, 0.6754, 0.3448]], "relaxed_in": "r²SCAN+rVV10", "starting_structure": "a calculated one from the Open Quantum Materials Database"}, "ground_state": {"method": "r²SCAN+rVV10", "program": "dft", "energy_above_hull_meV_per_atom": 55, "magnetic_order": "none"}, "notes_on_the_results": {"notes": ["In so narrow a gap the coupling may have inverted the bands, which this calculation doesn't check.", "Without the coupling, neither edge is a threefold level that lies clear of the other bands, so no split-off energy is given.", "Spins at the valence edge: the band's two branches lie 8.9 meV apart. The edge lies 0.066 Å⁻¹ from the zone-boundary point k = (0.5, 0.5, 0.5), where time reversal makes them meet, and 80 meV higher than the band there. That is more than the splitting, so the edge has been moved by something else, and no linear coefficient describes it.", "Spins at the conduction edge: the band's two branches lie 60 meV apart. The edge lies 0.052 Å⁻¹ from the zone-boundary point k = (0.5, 0, 0.5), where time reversal makes them meet, and 78 meV lower than the band there. That is more than the splitting, so the edge has been moved by something else, and no linear coefficient describes it."]}, "run_times": {"this_property": ["r²SCAN single point, 2 runs (16 atoms): 19 s (36 k-points) and 44 s (150 k-points) on 4 vCPUs (Intel Xeon).", "r²SCAN single point with band energies (16 atoms, 36 k-points, bands at 49 k-points): 23 s on 16 vCPUs (Intel Xeon).", "r²SCAN single point with band energies, 5 runs (16 atoms, 36 k-points): from 22 s (bands at 6 k-points) to 37 s (bands at 25 k-points) on 4 vCPUs (Intel Xeon), summing to 2.5 min.", "r²SCAN+SOC single point with band energies (16 atoms, 36 k-points, with a search for the band edges over many further k-points): 1.9 min on 16 vCPUs (Intel Xeon).", "Together these used 51 vCPU-minutes."]}}